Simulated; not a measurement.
{"formula": "NaBaBiZrO6", "space_group": "F-43m", "property": "refractive index and optical absorption", "method": {"name": "r²SCAN by independent particles, moved to HSE06's gap, without excitons, local fields, phonons or spin–orbit coupling", "program": "dft", "known_error": "In our tests on 54 crystals with direct gaps over 1.2 eV, it missed the refractive index measured below the gap by 3% on average, while Abbe numbers were about a quarter too high, and absorption near the edge was often only half the measured."}, "notes": ["If p, d or f levels of Bi form a band edge, spin–orbit coupling mixes them, which can brighten a weak or forbidden transition, though not one that parity forbids.", "The onsets share the error of HSE06's gap. In our tests on 150 semiconductors to which it gave 1 to 4 eV, HSE06 missed the measured gap by 0.3 eV on average, and was up to about 1 eV too narrow in ionic ones.", "The remaining notes are on the crystal's structure and ground state.", "The gap in r²SCAN is typically 20 to 30% too narrow, by our tests."], "caution": "Some of these results are doubtful; see the notes after them.", "values": {"refractive_index_at_long_wavelengths": 2.03, "electronic_permittivity": 4.14, "refractive_index_at_589_nm": 2.1, "abbe_number": 23, "onset_of_direct_absorption_at_1_per_μm_eV": 3.97, "onset_above_band_gap_eV": 0.95, "onset_of_direct_absorption_at_10_per_μm_eV": 4.32, "direct_absorption_at_589_nm_per_μm": 0, "efficiency_of_an_ideal_solar_cell_0.5_μm_thick_by_direct_absorption_percent": 0.1}, "structure": {"cell": {"a": 8.324}, "sites": [["Na", "4a", 0, 0, 0], ["Ba", "4b", 0.5, 0.5, 0.5], ["Bi", "4c", 0.25, 0.25, 0.25], ["Zr", "4d", 0.75, 0.75, 0.75], ["O", "24g", 0.5003, 0.25, 0.25]], "relaxed_in": "r²SCAN", "starting_structure": "a calculated one from the Materials Project"}, "ground_state": {"method": "r²SCAN", "program": "dft", "energy_above_hull_meV_per_atom": 36, "magnetic_order": "none"}, "notes_on_the_results": {"notes": ["Every transition is moved up by 1.05 eV, which makes the least direct gap 3.05 eV, as in HSE06. The band gap in HSE06 is 3.03 eV, and without phonons nothing is absorbed between the two.", "The transition across r²SCAN's least direct gap, at X, is forbidden or nearly so: its Kane energy 2|p|²/m is under 0.01 eV. The first transition at that point whose mean Kane energy is 1 eV or more lies 0.93 eV higher.", "Direct absorption that is under 1 per μm, but can still matter in a thick piece, begins at the least direct gap of 3.05 eV.", "Up to 10 eV, the mean ε₂, smoothed by 0.1 eV, has peaks of 4.3 at 4.9 eV, 7.1 at 7.5 eV and 4.3 at 9.4 eV.", "Sunlight (AM1.5G) offers 1.7 mA/cm² above the band gap of 3.03 eV, of which a film 500 nm thick on a mirror, with no reflection at its front, absorbs 0.0. With only the radiative loss of a perfect absorber with that gap, a film's efficiency would be 0.1%.", "Spin–orbit coupling, which is left out, widens the least direct gap by 0.05 eV, and may move the onsets by as much.", "The remaining notes are on the crystal's structure and ground state.", "Another structure of this formula, one from the Materials Project in space group Pnnn, lies 6 meV per atom below the crystal."]}, "run_times": {"this_property": ["HSE06 single point (10 atoms, 4×4×4 k-mesh): 14 s on 16 vCPUs (Intel Xeon).", "r²SCAN single point with independent-particle optics (10 atoms, 5×5×5 k-mesh, 83 bands, k·p interpolation between the k-points): 25 s on 4 vCPUs (Intel Xeon).", "r²SCAN single point with independent-particle optics (10 atoms, 5×5×5 k-mesh, 1 k-point for the optics, 25 empty bands): 12 s on 4 vCPUs (Intel Xeon).", "Together these used 6.2 vCPU-minutes."]}}